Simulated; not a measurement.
{"formula": "MnRuPdAl", "space_group": "F-43m", "property": "orbital make-up of the electronic states", "method": {"name": "r²SCAN, with Löwdin's projections of the states", "program": "our DFT code", "known_error": "In our tests on 61 crystals, our DFT code and VASP agreed within 0.05 eV on a centre and 1 point on a share nine times in ten, but another choice of orbitals often changes a share by 10 to 60% of itself, and typically moves a centre by 0.1 eV, or by 0.3 for an early metal's d and 0.7 for a metal's p."}, "notes": ["Our DFT code projects the states on free atoms' orbitals, made orthogonal by Löwdin's method, and our own script averages over energy, so counts and shares are approximate.", "A shell's centre is the mean energy of the middle 80% of its filled states, over all its element's atoms, and its marks are the means around their 10% and 90% points. Its count includes its share of the bonds, so a formally empty shell has one too.", "Energies are from the Fermi level, and states are counted down to −12 eV, or −17 for Al 3p. A shell may have gaps between its marks, so its centre is a mean and needn't be a level. Weight in a distant band can pull a mark far out, and the centre too.", "Densities of states are of both spins, and are converged to about 5%, except beside narrow peaks and in dips. Those at the Fermi level are averaged over about 0.1 eV, so beside a steep edge they take in its tail.", "The rest of the states lies in shells that aren't named, such as most elements' outer s, or in no orbital, as between the atoms. Most metals' empty p shells aren't projected on, so their neighbours' counts and shares take in part of that weight.", "The remaining notes are on the crystal's structure and ground state.", "r²SCAN can give a metal moments that are too large, or that the real one lacks, and can choose the wrong order."], "caution": "The crystal's structure or ground state is in some doubt; see the notes after the results.", "structure": {"cell": {"a": 6.052}, "sites": [["Mn", "4a", 0, 0, 0], ["Ru", "4c", 0.25, 0.25, 0.25], ["Pd", "4d", 0.75, 0.75, 0.75], ["Al", "4b", 0.5, 0.5, 0.5]], "relaxed_in": "r²SCAN", "starting_structure": "a calculated one from the Alexandria database"}, "values": {"filled_shells": {"Mn 3d": {"electrons_per_atom": 5.5, "centre_eV": -2.92, "lower_mark_eV": -4.9, "upper_mark_eV": -1.1}, "Ru 4d": {"electrons_per_atom": 7.7, "centre_eV": -2.22, "lower_mark_eV": -4.9, "upper_mark_eV": -0.6}, "Pd 4d": {"electrons_per_atom": 9.3, "centre_eV": -3.96, "lower_mark_eV": -5.4, "upper_mark_eV": -1.9}, "Al 3p": {"electrons_per_atom": 2.3, "centre_eV": -3.73, "lower_mark_eV": -6.1, "upper_mark_eV": -1.1}}, "states_at_the_fermi_level_per_eV_per_atom": 0.54, "mean_states_per_eV_per_atom_in_ranges_from_the_fermi_level": {"−1.5 to 0 eV": 0.75, "−0.3 to 0 eV": 0.67, "0 to 0.3 eV": 0.36, "0 to 1.5 eV": 0.44}, "shares_at_the_fermi_level_percent": {"Ru 4d": 54, "Mn 3d": 16, "Pd 4d": 15, "Al 3p": 7, "the rest": 8}, "states_at_the_fermi_level_per_eV_per_atom_of_its_element": {"Mn 3d": 0.35, "Ru 4d": 1.17, "Pd 4d": 0.32, "Al 3p": 0.15}}, "ground_state": {"method": "r²SCAN", "program": "our DFT code", "energy_above_hull_meV_per_atom": 76, "magnetic_order": "antiferromagnetic"}, "notes_on_the_results": {"notes": ["Within 1.5 eV of the Fermi level the density of states, per eV and atom and averaged over about 0.1 eV, is highest (1.32) at −1.40 eV. It stays above half of that from −2.88 to −0.98 eV, which reaches beyond those 1.5 eV. Within 1.5 eV of the Fermi level it is lowest (0.24) at +0.40 eV.", "The remaining notes are on the crystal's structure and ground state.", "In its magnetic order, a distortion shifts atoms by up to 0.01 Å, which is averaged out in the structure that is given."]}, "run_times": {"this_property": ["Our DFT code, r²SCAN single point with density of states (8 atoms, 10×10×10 k-mesh, 18×18×18 k-mesh for the density of states, spin-polarised): 59 s on 16 vCPUs (AMD EPYC)."]}}